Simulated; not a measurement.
{"formula": "C32H22F10N2O6", "space_group": "P-1", "property": "point defect", "of": {"defect": "F vacancy", "site": ["F", "2i", 0.4016, 0.0092, 0.6864]}, "method": {"name": "DD-RSH-CAM supercell at one k-point, with the atoms held where r²SCAN+rVV10 left them after a search in PBEsol, and corrected for its size", "program": "VASP 6.6.1, with our DFT code for the band gap and the permittivities, and pydefect 0.10.1 for the correction", "known_error": "Seven anion vacancies' levels were 0.2 eV from measured ones on average."}, "notes": ["Charges from +3 to −1 were calculated, in a supercell of 144 atoms whose images lie 10.6 Å apart. There, at one mean-value k-point, away from Γ, VASP relaxed eleven defect structures with PBEsol, and then, with r²SCAN+rVV10, the best at each charge that the defect held. A relaxation stops, often at its first step in the second functional, once it is predicted to gain under 4 meV more in the first or 8 meV in the second, and that gain is counted. One that runs out of steps may have up to 50 meV left. The size correction (after Kumagai and Oba) uses a static permittivity of 2.4 to 3.6 by axis. Of three sites it is on the one that is lowest at a charge of +1, by 0.07 and 1.82 eV in PBEsol. Its other charges were started only there, and on another site its levels may differ. Of the five sites that F has, only three were calculated.", "In our tests on nine oxides of Zn, Cd or main-group metals, DD-RSH-CAM's gap was always wider than the measured one, by 0.7 eV on average. So this gap may be too wide, and levels may lie nearer one edge or both than is given.", "The remaining notes are on the crystal's structure and ground state.", "In a crystal of molecules, the gap in r²SCAN+rVV10 was typically 35 to 45% narrower than by G₀W₀ in our tests."], "caution": "Some of these results are doubtful; see the notes after them.", "structure": {"cell": {"a": 6.754, "b": 8.223, "c": 13.273, "alpha": 91.39, "beta": 106.18, "gamma": 90.93}, "sites": [["C", "2i", 0.0173, 0.0225, 0.058], ["C", "2i", 0.1556, 0.247, 0.1858], ["C", "2i", 0.1639, 0.1621, 0.2767], ["C", "2i", 0.2057, 0.4133, 0.1925], ["C", "2i", 0.2201, 0.2439, 0.374], ["C", "2i", 0.2364, 0.1508, 0.4716], ["C", "2i", 0.2378, 0.4296, 0.8673], ["C", "2i", 0.2594, 0.4963, 0.2893], ["C", "2i", 0.2653, 0.4104, 0.3795], ["C", "2i", 0.2574, 0.5908, 0.71], ["C", "2i", 0.2859, 0.5798, 0.8182], ["C", "2i", 0.3129, 0.6747, 0.296], ["C", "2i", 0.2942, 0.7344, 0.6652], ["C", "2i", 0.3547, 0.7216, 0.8796], ["C", "2i", 0.3646, 0.8714, 0.7282], ["C", "2i", 0.3961, 0.8647, 0.8357], ["H", "2i", 0.1226, 0.2407, 0.0254], ["H", "2i", 0.1276, 0.0334, 0.272], ["H", "2i", 0.1474, 0.0365, 0.4544], ["H", "2i", 0.184, 0.2215, 0.5295], ["H", "2i", 0.1988, 0.4778, 0.1215], ["H", "2i", 0.1786, 0.207, 0.8428], ["H", "2i", 0.2481, 0.7323, 0.2212], ["H", "2i", 0.2567, 0.7367, 0.356], ["H", "2i", 0.3041, 0.4747, 0.4552], ["H", "2i", 0.3969, 0.1208, 0.5085], ["H", "2i", 0.48, 0.6947, 0.317], ["O", "2i", 0.0287, 0.0744, 0.8822], ["O", "2i", 0.207, 0.4294, 0.9535], ["O", "2i", 0.2301, 0.2968, 0.808], ["N", "2i", 0.1005, 0.1719, 0.085], ["F", "2i", 0.1888, 0.4654, 0.6436], ["F", "2i", 0.2607, 0.7415, 0.5616], ["F", "2i", 0.3851, 0.7245, 0.9829], ["F", "2i", 0.4016, 0.0092, 0.6864], ["F", "2i", 0.4688, 0.9965, 0.8954]], "relaxed_in": "r²SCAN+rVV10", "starting_structure": "a measured one from the Crystallography Open Database"}, "values": {"host_band_gap_eV": 5.31, "stable_charges": [1, 0, -1], "transition_levels": [{"charges": "+1/0", "above_valence_band_eV": 1.72, "below_conduction_band_eV": 3.59}, {"charges": "0/-1", "above_valence_band_eV": 3.29, "below_conduction_band_eV": 2.02}]}, "ground_state": {"method": "r²SCAN+rVV10", "program": "our DFT code", "energy_above_hull_meV_per_atom": 299, "magnetic_order": "none"}, "notes_on_the_results": {"notes": ["VASP then ran DD-RSH-CAM on three of the defect's structures and on the perfect cell, with the atoms held. Those are the states that were stable in r²SCAN or might become so, and the hybrid hasn't tested any other charge. The valence-band top is the perfect cell's highest level, moved by r²SCAN's step from its k-point to the true top, and the gap of 5.3 eV is DD-RSH-CAM's by our DFT code. DD-RSH-CAM's share of exact exchange falls from 100% at short range to 37% at long range, which is the inverse of the crystal's electronic permittivity, and is half way between at 0.4 Å.", "As the Fermi level rises through the gap, the defect's charge goes from +1 to 0, then −1. (+1/0) lies 1.72 eV above the valence-band top and 3.59 eV below the conduction-band bottom. (0/−1) lies 3.29 eV above the valence-band top and 2.02 eV below the conduction-band bottom.", "Counting from the valence-band top, the study from r²SCAN+rVV10's energies, in HSE06's gap of 3.5 eV, has (+1/0) at 0.85 eV; (0/−1) at 2.01 eV. That puts (+1/0) 2.68 eV and (0/−1) 1.53 eV below HSE06's conduction-band bottom.", "At a charge of +1, its nearest C (at first 1.32 Å away) moves about 0.5 Å outwards, and two C have formed a bond of 1.56 Å. At a charge of 0, with one unpaired electron and 69% of the atoms' spin on five C, its nearest C (at first 1.32 Å away) moves about 0.5 Å outwards, and two C have formed a bond of 1.58 Å. At a charge of −1, its nearest C (at first 1.32 Å away) moves about 0.15 Å inwards.", "At a charge of +1, DD-RSH-CAM leaves a force of 1.5 eV/Å, net of any in the perfect cell, on an atom, so that state might gain up to some tenths of an eV by relaxing.", "The remaining notes are on the crystal's structure and ground state.", "Its volume ends 6% smaller than in the measured structure from which it began. The calculation leaves out thermal and zero-point expansion."]}, "run_times": {"this_property": ["Our DFT code, r²SCAN DFPT permittivity and Born charges with their ground state (72 atoms, 24 k-points, further k-points of its own for the field's response): 79 s on 16 vCPUs (Intel Xeon).", "Our DFT code, RPA@r²SCAN dielectric matrix at one q-point with its ground state (72 atoms, 2 k-points, 2,951 empty bands, 100 eV screening cutoff): 10 min on 16 vCPUs (Intel Xeon).", "Our DFT code, DD-RSH-CAM single point (72 atoms, 12 k-points): 5.0 min on 32 vCPUs (Intel Xeon).", "Our DFT code, DD-RSH-CAM's screened stand-in single point with band energies (72 atoms, 12 k-points, bands at 2 k-points): 2.8 min on 32 vCPUs (AMD EPYC).", "Our DFT code, r²SCAN single point, 2 runs (72 atoms): 9 s (18 k-points) and 39 s (72 k-points) on 16 vCPUs (Intel Xeon).", "Our DFT code, r²SCAN single point with band energies, 4 runs (72 atoms): from 25 s (18 k-points, bands at 45 k-points) to 77 s (18 k-points, bands at 95 k-points) on 16 vCPUs (Intel Xeon), summing to 3.1 min.", "Our DFT code, HSE06 single point with band energies (72 atoms, 12 k-points, bands at 2 k-points): 4.4 min on 32 vCPUs (Intel Xeon).", "Our DFT code, r²SCAN DFPT Γ-point phonons, permittivity and Born charges with their ground state (72 atoms, 24 k-points, further k-points of its own for the field's response): 5.8 min on 16 vCPUs (Intel Xeon).", "pydefect, finite-size charge corrections, 13 runs: 2 to 4 s each on 4 vCPUs, summing to 34 s.", "Its runs, timed or not, include those on the perfect crystal, and the semilocal search for the defect's structures."]}}